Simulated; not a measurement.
{"series": "Core levels of the products of the adsorption of SiCl2 on hydroxylated amorphous oxides", "what_changes": "the oxide", "about": "These values are gathered from the members' own records, and the series may have further members that aren't given here. A pair of members is compared in the methods that have both. The methods disagree on it if two put it in opposite orders, each by more than any stated margin, and it's otherwise too close to tell if one is within that margin. Signs are counted likewise. A percentage is null where the mean size is within the margin. Agreement between methods doesn't show that they're right.", "quantities": [{"quantity": "Si 2p3/2 binding energy from the clean face's vacuum level, in eV", "methods_and_checks": ["Plane-wave PAW DFT in VASP 6.6.1, as the difference of total energies with and without a core hole, corrected on a surface for the hole's periodic images. Each functional takes the same structure, which r²SCAN+rVV10 in our DFT code relaxed, mostly from a learned potential's proposal. Each element's binding energies are tied to one measured line, so the functionals' agreement on their size shows little, and it's their changes between members that test them. The runs have a frozen core, and on our test molecules r²SCAN's 2p shifts of Al, Si, P and S were on average 6 to 7% larger than all-electron PySCF's, by up to 0.6 eV, and some metals' were off by as large a share or more. A small shift whose initial- and final-state parts nearly cancel can be off by a larger one. A member with unlike atoms of an element gives the sort that its note names. Unless the quantity names an element, that atom can be of another element from one member to the next, as the one that binds comes first. Outside metals each face has its own zero, its vacuum level, so a change of binding energy between faces includes that of their potentials, and spectra wouldn't show it as it stands. Members can differ in their site and coverage, and their own records have the known errors."], "members": [{"member": "amorphous Al₂O₃ with 7.2 OH per nm²", "note": "2p3/2 of Si in Cl2Si, bonded to 2 Cl, and to O and Al of the surface; its sort is unchecked against measurements", "r²SCAN": 106.65, "HSE06": 106.76, "PBEsol": 106.55}, {"member": "amorphous SiO₂ with 4.1 OH per nm²", "note": "2p3/2 of Si in Cl2Si, bonded to 2 Cl, and to O and Si of the surface; its sort is unchecked against measurements", "r²SCAN": 108.46, "HSE06": 108.57, "PBEsol": 108.3}], "agreement": {"margin": 0.1, "all methods": {"on_each_member's_sign": {"agree": 2, "disagree": 0}, "on_each_pair's_order": {"agree": 1, "disagree": 0}}, "HSE06 against r²SCAN": {"on_each_member's_sign": {"agree": 2, "disagree": 0}, "on_each_pair's_order": {"agree": 1, "disagree": 0}, "mean_difference": 0.11, "mean_absolute_difference_as_percent_of_the_mean_size": 0.1, "mean_absolute_difference_in_changes_between_members_as_percent_of_their_mean_size": 0.0}, "PBEsol against r²SCAN": {"on_each_member's_sign": {"agree": 2, "disagree": 0}, "on_each_pair's_order": {"agree": 1, "disagree": 0}, "mean_difference": -0.13, "mean_absolute_difference_as_percent_of_the_mean_size": 0.1, "mean_absolute_difference_in_changes_between_members_as_percent_of_their_mean_size": 3.3}}}, {"quantity": "shift from free SiCl2's Si bonded to 2 Cl, in eV", "methods_and_checks": ["Plane-wave PAW DFT in VASP 6.6.1, as the difference of total energies with and without a core hole, corrected on a surface for the hole's periodic images. Each functional takes the same structure, which r²SCAN+rVV10 in our DFT code relaxed, mostly from a learned potential's proposal. Each element's binding energies are tied to one measured line, so the functionals' agreement on their size shows little, and it's their changes between members that test them. The runs have a frozen core, and on our test molecules r²SCAN's 2p shifts of Al, Si, P and S were on average 6 to 7% larger than all-electron PySCF's, by up to 0.6 eV, and some metals' were off by as large a share or more. A small shift whose initial- and final-state parts nearly cancel can be off by a larger one. A member with unlike atoms of an element gives the sort that its note names. Unless the quantity names an element, that atom can be of another element from one member to the next, as the one that binds comes first. Outside metals each face has its own zero, its vacuum level, so a change of binding energy between faces includes that of their potentials, and spectra wouldn't show it as it stands. Members can differ in their site and coverage, and their own records have the known errors."], "members": [{"member": "amorphous Al₂O₃ with 7.2 OH per nm²", "note": "2p3/2 of Si in Cl2Si, bonded to 2 Cl, and to O and Al of the surface; counted from free SiCl2's Si bonded to 2 Cl; its sort is unchecked against measurements", "r²SCAN": -2.58, "HSE06": -2.67, "PBEsol": -2.68}, {"member": "amorphous SiO₂ with 4.1 OH per nm²", "note": "2p3/2 of Si in Cl2Si, bonded to 2 Cl, and to O and Si of the surface; counted from free SiCl2's Si bonded to 2 Cl; its sort is unchecked against measurements", "r²SCAN": -0.77, "HSE06": -0.86, "PBEsol": -0.93}], "agreement": {"margin": 0.1, "all methods": {"on_each_member's_sign": {"agree": 2, "disagree": 0}, "on_each_pair's_order": {"agree": 1, "disagree": 0}}, "HSE06 against r²SCAN": {"on_each_member's_sign": {"agree": 2, "disagree": 0}, "on_each_pair's_order": {"agree": 1, "disagree": 0}, "mean_difference": -0.09, "mean_absolute_difference_as_percent_of_the_mean_size": 5.4, "mean_absolute_difference_in_changes_between_members_as_percent_of_their_mean_size": 0.0}, "PBEsol against r²SCAN": {"on_each_member's_sign": {"agree": 2, "disagree": 0}, "on_each_pair's_order": {"agree": 1, "disagree": 0}, "mean_difference": -0.13, "mean_absolute_difference_as_percent_of_the_mean_size": 7.8, "mean_absolute_difference_in_changes_between_members_as_percent_of_their_mean_size": 3.3}}}, {"quantity": "Cl 2p3/2 binding energy from the clean face's vacuum level, in eV", "methods_and_checks": ["Plane-wave PAW DFT in VASP 6.6.1, as the difference of total energies with and without a core hole, corrected on a surface for the hole's periodic images. Each functional takes the same structure, which r²SCAN+rVV10 in our DFT code relaxed, mostly from a learned potential's proposal. Each element's binding energies are tied to one measured line, so the functionals' agreement on their size shows little, and it's their changes between members that test them. The runs have a frozen core, and on our test molecules r²SCAN's 2p shifts of Al, Si, P and S were on average 6 to 7% larger than all-electron PySCF's, by up to 0.6 eV, and some metals' were off by as large a share or more. A small shift whose initial- and final-state parts nearly cancel can be off by a larger one. A member with unlike atoms of an element gives the sort that its note names. Unless the quantity names an element, that atom can be of another element from one member to the next, as the one that binds comes first. Outside metals each face has its own zero, its vacuum level, so a change of binding energy between faces includes that of their potentials, and spectra wouldn't show it as it stands. Members can differ in their site and coverage, and their own records have the known errors."], "members": [{"member": "amorphous Al₂O₃ with 7.2 OH per nm²", "note": "2p3/2 of Cl in Cl2Si, bonded to Si; its sort is unchecked against measurements", "r²SCAN": 204.23, "HSE06": 204.23, "PBEsol": 204.17}, {"member": "amorphous SiO₂ with 4.1 OH per nm²", "note": "2p3/2 of Cl in Cl2Si, bonded to Si; its sort is unchecked against measurements", "r²SCAN": 205.53, "HSE06": 205.52, "PBEsol": 205.47}], "agreement": {"margin": 0.1, "all methods": {"on_each_member's_sign": {"agree": 2, "disagree": 0}, "on_each_pair's_order": {"agree": 1, "disagree": 0}}, "HSE06 against r²SCAN": {"on_each_member's_sign": {"agree": 2, "disagree": 0}, "on_each_pair's_order": {"agree": 1, "disagree": 0}, "mean_difference": -0.005, "mean_absolute_difference_as_percent_of_the_mean_size": 0.0, "mean_absolute_difference_in_changes_between_members_as_percent_of_their_mean_size": 0.8}, "PBEsol against r²SCAN": {"on_each_member's_sign": {"agree": 2, "disagree": 0}, "on_each_pair's_order": {"agree": 1, "disagree": 0}, "mean_difference": -0.06, "mean_absolute_difference_as_percent_of_the_mean_size": 0.0, "mean_absolute_difference_in_changes_between_members_as_percent_of_their_mean_size": 0.0}}}, {"quantity": "shift from free SiCl2's Cl bonded to Si, in eV", "methods_and_checks": ["Plane-wave PAW DFT in VASP 6.6.1, as the difference of total energies with and without a core hole, corrected on a surface for the hole's periodic images. Each functional takes the same structure, which r²SCAN+rVV10 in our DFT code relaxed, mostly from a learned potential's proposal. Each element's binding energies are tied to one measured line, so the functionals' agreement on their size shows little, and it's their changes between members that test them. The runs have a frozen core, and on our test molecules r²SCAN's 2p shifts of Al, Si, P and S were on average 6 to 7% larger than all-electron PySCF's, by up to 0.6 eV, and some metals' were off by as large a share or more. A small shift whose initial- and final-state parts nearly cancel can be off by a larger one. A member with unlike atoms of an element gives the sort that its note names. Unless the quantity names an element, that atom can be of another element from one member to the next, as the one that binds comes first. Outside metals each face has its own zero, its vacuum level, so a change of binding energy between faces includes that of their potentials, and spectra wouldn't show it as it stands. Members can differ in their site and coverage, and their own records have the known errors."], "members": [{"member": "amorphous Al₂O₃ with 7.2 OH per nm²", "note": "2p3/2 of Cl in Cl2Si, bonded to Si; counted from free SiCl2's Cl bonded to Si; its sort is unchecked against measurements", "r²SCAN": -1.91, "HSE06": -1.87, "PBEsol": -1.98}, {"member": "amorphous SiO₂ with 4.1 OH per nm²", "note": "2p3/2 of Cl in Cl2Si, bonded to Si; counted from free SiCl2's Cl bonded to Si; its sort is unchecked against measurements", "r²SCAN": -0.61, "HSE06": -0.58, "PBEsol": -0.68}], "agreement": {"margin": 0.1, "all methods": {"on_each_member's_sign": {"agree": 2, "disagree": 0}, "on_each_pair's_order": {"agree": 1, "disagree": 0}}, "HSE06 against r²SCAN": {"on_each_member's_sign": {"agree": 2, "disagree": 0}, "on_each_pair's_order": {"agree": 1, "disagree": 0}, "mean_difference": 0.035, "mean_absolute_difference_as_percent_of_the_mean_size": 2.8, "mean_absolute_difference_in_changes_between_members_as_percent_of_their_mean_size": 0.8}, "PBEsol against r²SCAN": {"on_each_member's_sign": {"agree": 2, "disagree": 0}, "on_each_pair's_order": {"agree": 1, "disagree": 0}, "mean_difference": -0.07, "mean_absolute_difference_as_percent_of_the_mean_size": 5.6, "mean_absolute_difference_in_changes_between_members_as_percent_of_their_mean_size": 0.0}}}, {"quantity": "shift from the substrate's own line, of a surface atom that the species has changed, in eV", "methods_and_checks": ["Plane-wave PAW DFT in VASP 6.6.1, as the difference of total energies with and without a core hole, corrected on a surface for the hole's periodic images. Each functional takes the same structure, which r²SCAN+rVV10 in our DFT code relaxed, mostly from a learned potential's proposal. Each element's binding energies are tied to one measured line, so the functionals' agreement on their size shows little, and it's their changes between members that test them. The runs have a frozen core, and on our test molecules r²SCAN's 2p shifts of Al, Si, P and S were on average 6 to 7% larger than all-electron PySCF's, by up to 0.6 eV, and some metals' were off by as large a share or more. A small shift whose initial- and final-state parts nearly cancel can be off by a larger one. A member with unlike atoms of an element gives the sort that its note names. Unless the quantity names an element, that atom can be of another element from one member to the next, as the one that binds comes first. Outside metals each face has its own zero, its vacuum level, so a change of binding energy between faces includes that of their potentials, and spectra wouldn't show it as it stands. Members can differ in their site and coverage, and their own records have the known errors."], "members": [{"member": "amorphous Al₂O₃ with 7.2 OH per nm²", "note": "2p3/2 of surface Al bonded to 4 O, and to Si of the species; its sort is unchecked against measurements", "r²SCAN": -0.25, "HSE06": -0.22, "PBEsol": -0.18}, {"member": "amorphous SiO₂ with 4.1 OH per nm²", "note": "2p3/2 of surface Si bonded to 3 O, and to Si of the species; its sort is unchecked against measurements", "r²SCAN": -0.63, "HSE06": -0.58, "PBEsol": -0.52}], "agreement": {"margin": 0.1, "all methods": {"on_each_member's_sign": {"agree": 2, "disagree": 0}, "on_each_pair's_order": {"agree": 1, "disagree": 0}}, "HSE06 against r²SCAN": {"on_each_member's_sign": {"agree": 2, "disagree": 0}, "on_each_pair's_order": {"agree": 1, "disagree": 0}, "mean_difference": 0.04, "mean_absolute_difference_as_percent_of_the_mean_size": 9.1, "mean_absolute_difference_in_changes_between_members_as_percent_of_their_mean_size": 5.3}, "PBEsol against r²SCAN": {"on_each_member's_sign": {"agree": 2, "disagree": 0}, "on_each_pair's_order": {"agree": 1, "disagree": 0}, "mean_difference": 0.09, "mean_absolute_difference_as_percent_of_the_mean_size": 20.5, "mean_absolute_difference_in_changes_between_members_as_percent_of_their_mean_size": 10.5}}}]}